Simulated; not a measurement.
{"formula": "C3H6N14O2", "space_group": "P-1", "property": "band gap", "method": {"name": "HSE06, without phonons or spin–orbit coupling, but for the values that name the coupling", "program": "dft", "known_error": "In our tests on crystals other than halides to which it gave 4 to 6 eV, HSE06 missed 14 measured band gaps by 0.4 eV on average, nearly always too narrow, and 28 edges of absorption by as much, either way."}, "notes": ["Coordinates of k are in the reciprocal axes of the conventional cell."], "structure": {"cell": {"a": 7.453, "b": 8.441, "c": 8.401, "alpha": 85.29, "beta": 87.69, "gamma": 63.61}, "sites": [["C", "2i", -0.0084, 0.277, 0.1378], ["C", "2i", 0.3739, 0.155, 0.612], ["C", "2i", 0.4315, 0.2597, 0.4987], ["H", "2i", 0.0815, 0.7859, 0.4443], ["H", "2i", 0.0831, 0.0181, 0.1071], ["H", "2i", 0.1101, 0.4084, 0.2806], ["H", "2i", 0.2517, 0.0621, 0.21], ["H", "2i", 0.3148, 0.6573, 0.1362], ["H", "2i", 0.3612, 0.756, 0.9702], ["O", "2i", 0.0342, 0.2589, 0.5326], ["O", "2i", 0.2334, 0.835, 0.4155], ["N", "2i", 0.0004, 0.4135, 0.2023], ["N", "2i", 0.1191, 0.1096, 0.1485], ["N", "2i", 0.1615, 0.4335, 0.8419], ["N", "2i", 0.1809, 0.6464, 0.9459], ["N", "2i", 0.1897, 0.0456, 0.7427], ["N", "2i", 0.1924, 0.1567, 0.6219], ["N", "2i", 0.2527, 0.736, 0.0345], ["N", "2i", 0.2728, 0.4681, 0.929], ["N", "2i", 0.323, 0.3723, 0.3798], ["N", "2i", 0.3689, 0.9743, 0.8041], ["N", "2i", 0.3836, 0.6301, 0.6288], ["N", "2i", 0.3859, 0.7423, 0.5076], ["N", "2i", 0.4394, 0.437, 0.305], ["N", "2i", 0.4855, 0.0384, 0.7271]], "relaxed_in": "r²SCAN+rVV10", "starting_structure": "a calculated one from the Materials Cloud three-dimensional crystals database, as copied in the data set Massive Atomic Diversity"}, "values": {"band_gap_eV": 4.59, "gap_type": "indirect", "valence_top_at": "Γ", "conduction_bottom_at": "zone-boundary point k = (0, 0.5, 0.5)", "least_direct_gap_eV": 4.64, "least_direct_gap_at": "Γ", "band_gap_with_spin_orbit_eV": 4.59}, "ground_state": {"method": "r²SCAN+rVV10", "program": "dft", "energy_above_hull_meV_per_atom": 469, "band_gap_eV": 3.62, "magnetic_order": "none"}, "notes_on_the_results": {"notes": ["Spin–orbit coupling doesn't change the gap in r²SCAN on this structure, and so is taken not to change HSE06's."]}, "run_times": {"this_property": ["HSE06 single point with band energies (50 atoms, 18 k-points, bands at 7 k-points): 51 s on 16 vCPUs (Intel Xeon).", "r²SCAN single point, 2 runs (50 atoms): 12 s (3×3×3 k-mesh) and 24 s (96 k-points) on 16 vCPUs (Intel Xeon).", "r²SCAN single point with band energies, 2 runs (50 atoms, 3×3×3 k-mesh): 28 s (bands at 67 k-points) and 68 s (bands at 106 k-points) on 16 vCPUs (Intel Xeon).", "r²SCAN+SOC single point with band energies (50 atoms, 3×3×3 k-mesh, with a search for the band edges over many further k-points): 37 s on 16 vCPUs (Intel Xeon).", "Together these used 59 vCPU-minutes.", "Of these, the runs added for a study of the band edges with spin–orbit coupling (methods run: r²SCAN, r²SCAN+SOC) used 45 vCPU-minutes.", "A calculation may also rest on runs that weren't added for it."]}}